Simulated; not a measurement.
{"formula": "ZnS", "space_group": "P3m1", "property": "electric field gradients and quadrupole couplings", "method": {"name": "r²SCAN", "program": "dft", "known_error": "In our tests on 74 crystals, 83 quadrupole couplings of various elements lay typically 10% from the measured ones, and within 25% four times in five, though small ones can be far off."}, "notes": ["The gradients are for atoms at rest. Vzz is the tensor's principal value of largest size. A coupling is the size of eQVzz/h, for the isotope's tabulated quadrupole moment Q (Stone, IAEA, INDC(NDS)-0833, 2021). A site's number counts its element's sites in the structure's order.", "The remaining notes are on the crystal's structure and ground state.", "The gap in r²SCAN is typically 20 to 30% too narrow, by our tests."], "values": {"sites": {"Zn1": {"Vzz_1e21_V_per_m2": 0.037, "asymmetry": 0.0, "Vzz_axis": "along c (towards a neighbouring S)", "isotope": "67Zn", "quadrupole_coupling_size_MHz": 0.11, "highest_NQR_line_MHz": 0.033}, "Zn2": {"Vzz_1e21_V_per_m2": 0.021, "asymmetry": 0.0, "Vzz_axis": "along c (towards a neighbouring S)", "isotope": "67Zn", "quadrupole_coupling_size_MHz": 0.061, "highest_NQR_line_MHz": 0.018}, "Zn3": {"Vzz_1e21_V_per_m2": 0.037, "asymmetry": 0.0, "Vzz_axis": "along c (towards a neighbouring S)", "isotope": "67Zn", "quadrupole_coupling_size_MHz": 0.108, "highest_NQR_line_MHz": 0.033}, "Zn4": {"Vzz_1e21_V_per_m2": 0.023, "asymmetry": 0.0, "Vzz_axis": "along c (towards a neighbouring S)", "isotope": "67Zn", "quadrupole_coupling_size_MHz": 0.067, "highest_NQR_line_MHz": 0.02}, "Zn5": {"Vzz_1e21_V_per_m2": 0.0}, "Zn6": {"Vzz_1e21_V_per_m2": 0.0}, "Zn7": {"Vzz_1e21_V_per_m2": 0.0}, "Zn8": {"Vzz_1e21_V_per_m2": -0.08, "asymmetry": 0.0, "Vzz_axis": "along c (towards a neighbouring S)", "isotope": "67Zn", "quadrupole_coupling_size_MHz": 0.237, "highest_NQR_line_MHz": 0.071}, "Zn9": {"Vzz_1e21_V_per_m2": -0.081, "asymmetry": 0.0, "Vzz_axis": "along c (towards a neighbouring S)", "isotope": "67Zn", "quadrupole_coupling_size_MHz": 0.239, "highest_NQR_line_MHz": 0.072}, "Zn10": {"Vzz_1e21_V_per_m2": 0.0}, "Zn11": {"Vzz_1e21_V_per_m2": -0.082, "asymmetry": 0.0, "Vzz_axis": "along c (towards a neighbouring S)", "isotope": "67Zn", "quadrupole_coupling_size_MHz": 0.241, "highest_NQR_line_MHz": 0.072}, "Zn12": {"Vzz_1e21_V_per_m2": 0.005, "asymmetry": 0.0, "Vzz_axis": "along c (towards a neighbouring S)", "isotope": "67Zn", "quadrupole_coupling_size_MHz": 0.016, "highest_NQR_line_MHz": 0.005}, "Zn13": {"Vzz_1e21_V_per_m2": 0.0}, "Zn14": {"Vzz_1e21_V_per_m2": 0.0}, "Zn15": {"Vzz_1e21_V_per_m2": 0.0}, "Zn16": {"Vzz_1e21_V_per_m2": 0.007, "asymmetry": 0.0, "Vzz_axis": "along c (towards a neighbouring S)", "isotope": "67Zn", "quadrupole_coupling_size_MHz": 0.019, "highest_NQR_line_MHz": 0.006}, "Zn17": {"Vzz_1e21_V_per_m2": 0.036, "asymmetry": 0.0, "Vzz_axis": "along c (towards a neighbouring S)", "isotope": "67Zn", "quadrupole_coupling_size_MHz": 0.107, "highest_NQR_line_MHz": 0.032}, "Zn18": {"Vzz_1e21_V_per_m2": 0.021, "asymmetry": 0.0, "Vzz_axis": "along c (towards a neighbouring S)", "isotope": "67Zn", "quadrupole_coupling_size_MHz": 0.063, "highest_NQR_line_MHz": 0.019}, "Zn19": {"Vzz_1e21_V_per_m2": 0.0}, "Zn20": {"Vzz_1e21_V_per_m2": 0.0}, "Zn21": {"Vzz_1e21_V_per_m2": -0.08, "asymmetry": 0.0, "Vzz_axis": "along c (towards a neighbouring S)", "isotope": "67Zn", "quadrupole_coupling_size_MHz": 0.237, "highest_NQR_line_MHz": 0.071}, "Zn22": {"Vzz_1e21_V_per_m2": 0.005, "asymmetry": 0.0, "Vzz_axis": "along c (towards a neighbouring S)", "isotope": "67Zn", "quadrupole_coupling_size_MHz": 0.015, "highest_NQR_line_MHz": 0.005}, "Zn23": {"Vzz_1e21_V_per_m2": 0.0}, "Zn24": {"Vzz_1e21_V_per_m2": 0.005, "asymmetry": 0.0, "Vzz_axis": "along c (towards a neighbouring S)", "isotope": "67Zn", "quadrupole_coupling_size_MHz": 0.015, "highest_NQR_line_MHz": 0.004}, "Zn25": {"Vzz_1e21_V_per_m2": 0.038, "asymmetry": 0.0, "Vzz_axis": "along c (towards a neighbouring S)", "isotope": "67Zn", "quadrupole_coupling_size_MHz": 0.112, "highest_NQR_line_MHz": 0.034}, "Zn26": {"Vzz_1e21_V_per_m2": 0.023, "asymmetry": 0.0, "Vzz_axis": "along c (towards a neighbouring S)", "isotope": "67Zn", "quadrupole_coupling_size_MHz": 0.068, "highest_NQR_line_MHz": 0.02}, "Zn27": {"Vzz_1e21_V_per_m2": 0.0}, "Zn28": {"Vzz_1e21_V_per_m2": 0.005, "asymmetry": 0.0, "Vzz_axis": "along c (towards a neighbouring S)", "isotope": "67Zn", "quadrupole_coupling_size_MHz": 0.016, "highest_NQR_line_MHz": 0.005}, "S1": {"Vzz_1e21_V_per_m2": 0.072, "asymmetry": 0.0, "isotope": "33S", "quadrupole_coupling_size_MHz": 0.121, "highest_NQR_line_MHz": 0.06}, "S2": {"Vzz_1e21_V_per_m2": 0.009, "asymmetry": 0.0, "isotope": "33S", "quadrupole_coupling_size_MHz": 0.016, "highest_NQR_line_MHz": 0.008}, "S3": {"Vzz_1e21_V_per_m2": 0.075, "asymmetry": 0.0, "isotope": "33S", "quadrupole_coupling_size_MHz": 0.126, "highest_NQR_line_MHz": 0.063}, "S4": {"Vzz_1e21_V_per_m2": 0.0}, "S5": {"Vzz_1e21_V_per_m2": 0.0}, "S6": {"Vzz_1e21_V_per_m2": 0.0}, "S7": {"Vzz_1e21_V_per_m2": 0.197, "asymmetry": 0.0, "isotope": "33S", "quadrupole_coupling_size_MHz": 0.33, "highest_NQR_line_MHz": 0.165}, "S8": {"Vzz_1e21_V_per_m2": 0.196, "asymmetry": 0.0, "isotope": "33S", "quadrupole_coupling_size_MHz": 0.328, "highest_NQR_line_MHz": 0.164}, "S9": {"Vzz_1e21_V_per_m2": 0.0}, "S10": {"Vzz_1e21_V_per_m2": 0.008, "asymmetry": 0.0, "isotope": "33S", "quadrupole_coupling_size_MHz": 0.014, "highest_NQR_line_MHz": 0.007}, "S11": {"Vzz_1e21_V_per_m2": 0.195, "asymmetry": 0.0, "isotope": "33S", "quadrupole_coupling_size_MHz": 0.327, "highest_NQR_line_MHz": 0.163}, "S12": {"Vzz_1e21_V_per_m2": 0.0}, "S13": {"Vzz_1e21_V_per_m2": 0.0}, "S14": {"Vzz_1e21_V_per_m2": 0.0}, "S15": {"Vzz_1e21_V_per_m2": 0.0}, "S16": {"Vzz_1e21_V_per_m2": 0.0}, "S17": {"Vzz_1e21_V_per_m2": 0.007, "asymmetry": 0.0, "isotope": "33S", "quadrupole_coupling_size_MHz": 0.012, "highest_NQR_line_MHz": 0.006}, "S18": {"Vzz_1e21_V_per_m2": 0.072, "asymmetry": 0.0, "isotope": "33S", "quadrupole_coupling_size_MHz": 0.122, "highest_NQR_line_MHz": 0.061}, "S19": {"Vzz_1e21_V_per_m2": 0.0}, "S20": {"Vzz_1e21_V_per_m2": 0.0}, "S21": {"Vzz_1e21_V_per_m2": 0.198, "asymmetry": 0.0, "isotope": "33S", "quadrupole_coupling_size_MHz": 0.332, "highest_NQR_line_MHz": 0.166}, "S22": {"Vzz_1e21_V_per_m2": 0.0}, "S23": {"Vzz_1e21_V_per_m2": 0.0}, "S24": {"Vzz_1e21_V_per_m2": 0.0}, "S25": {"Vzz_1e21_V_per_m2": 0.01, "asymmetry": 0.0, "isotope": "33S", "quadrupole_coupling_size_MHz": 0.017, "highest_NQR_line_MHz": 0.008}, "S26": {"Vzz_1e21_V_per_m2": 0.072, "asymmetry": 0.0, "isotope": "33S", "quadrupole_coupling_size_MHz": 0.121, "highest_NQR_line_MHz": 0.061}, "S27": {"Vzz_1e21_V_per_m2": 0.0}, "S28": {"Vzz_1e21_V_per_m2": 0.0}}}, "structure": {"cell": {"a": 3.81, "c": 87.153}, "sites": [["Zn", "1a", 0, 0, 0], ["Zn", "1a", 0, 0, 0.0715], ["Zn", "1a", 0, 0, 0.1786], ["Zn", "1a", 0, 0, 0.2501], ["Zn", "1a", 0, 0, 0.3572], ["Zn", "1a", 0, 0, 0.4643], ["Zn", "1a", 0, 0, 0.5714], ["Zn", "1a", 0, 0, 0.6786], ["Zn", "1a", 0, 0, 0.7858], ["Zn", "1a", 0, 0, 0.8929], ["Zn", "1b", "1/3", "2/3", 0.0358], ["Zn", "1b", "1/3", "2/3", 0.1429], ["Zn", "1b", "1/3", "2/3", 0.2858], ["Zn", "1b", "1/3", "2/3", 0.3929], ["Zn", "1b", "1/3", "2/3", 0.5], ["Zn", "1b", "1/3", "2/3", 0.6071], ["Zn", "1b", "1/3", "2/3", 0.75], ["Zn", "1b", "1/3", "2/3", 0.8215], ["Zn", "1b", "1/3", "2/3", 0.9286], ["Zn", "1c", "2/3", "1/3", 0.1072], ["Zn", "1c", "2/3", "1/3", 0.2144], ["Zn", "1c", "2/3", "1/3", 0.3215], ["Zn", "1c", "2/3", "1/3", 0.4286], ["Zn", "1c", "2/3", "1/3", 0.5357], ["Zn", "1c", "2/3", "1/3", 0.6428], ["Zn", "1c", "2/3", "1/3", 0.7143], ["Zn", "1c", "2/3", "1/3", 0.8572], ["Zn", "1c", "2/3", "1/3", 0.9643], ["S", "1a", 0, 0, 0.0447], ["S", "1a", 0, 0, 0.1518], ["S", "1a", 0, 0, 0.2233], ["S", "1a", 0, 0, 0.3304], ["S", "1a", 0, 0, 0.4375], ["S", "1a", 0, 0, 0.5446], ["S", "1a", 0, 0, 0.6518], ["S", "1a", 0, 0, 0.7589], ["S", "1a", 0, 0, 0.8661], ["S", "1a", 0, 0, 0.9732], ["S", "1b", "1/3", "2/3", 0.0089], ["S", "1b", "1/3", "2/3", 0.1161], ["S", "1b", "1/3", "2/3", 0.259], ["S", "1b", "1/3", "2/3", 0.3661], ["S", "1b", "1/3", "2/3", 0.4732], ["S", "1b", "1/3", "2/3", 0.5803], ["S", "1b", "1/3", "2/3", 0.7232], ["S", "1b", "1/3", "2/3", 0.7947], ["S", "1b", "1/3", "2/3", 0.9018], ["S", "1c", "2/3", "1/3", 0.0804], ["S", "1c", "2/3", "1/3", 0.1875], ["S", "1c", "2/3", "1/3", 0.2947], ["S", "1c", "2/3", "1/3", 0.4018], ["S", "1c", "2/3", "1/3", 0.5089], ["S", "1c", "2/3", "1/3", 0.616], ["S", "1c", "2/3", "1/3", 0.6876], ["S", "1c", "2/3", "1/3", 0.8304], ["S", "1c", "2/3", "1/3", 0.9375]], "relaxed_in": "r²SCAN", "starting_structure": "a calculated one from the Materials Project"}, "ground_state": {"method": "r²SCAN", "program": "dft", "energy_above_hull_meV_per_atom": 0, "magnetic_order": "none"}, "notes_on_the_results": {"notes": ["At Zn5, Zn6, Zn7, Zn10, Zn13, Zn14, Zn15, Zn19, Zn20, Zn23, Zn27, S4, S5, S6, S9, S12, S13, S14, S15, S16, S19, S20, S22, S23, S24, S27 and S28, Vzz is under 0.005 in size, and is counted as zero."]}, "run_times": {"this_property": ["r²SCAN single point with electric field gradients (56 atoms, 100 k-points): 3.1 min on 16 vCPUs (Intel Xeon)."]}}